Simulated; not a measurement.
{"formula": "PdSi", "space_group": "Pnma", "property": "dilute substitutional solute", "of": {"solute": "Ga"}, "method": {"name": "r²SCAN supercell, relaxed in a fixed cell and corrected for its strain", "program": "dft", "known_error": "In pure non-magnetic metals, plain r²SCAN missed 22 measured heats of solution by 0.13 eV on average and up to 0.5, 32 changes of volume by 0.6 Å³ and up to 3.8, with transition metals' the worst, and 18 bindings with a vacancy by 0.07 eV and up to 0.2, and all three heats at saturation were 0.3 to 0.7 eV too high; no compound was checked."}, "notes": ["One atom of Ga took the place of one of Si or Pd in a supercell of 64 atoms that repeats every 10.8 Å, and the atoms were relaxed in the fixed cell. Each of two unlike sites was calculated."], "structure": {"cell": {"a": 5.582, "b": 3.451, "c": 6.132}, "sites": [["Pd", "4c", 0.0029, 0.25, 0.1912], ["Si", "4c", 0.1761, 0.25, 0.5723]], "relaxed_in": "r²SCAN", "starting_structure": "a measured one from the Crystallography Open Database"}, "values": {"replaces": "Si", "heat_of_solution_from_its_element_eV": -0.46, "chemical_potential_of_the_replaced_atom_for_that_heat_from_its_element_eV": 0.0, "heat_of_solution_at_saturation_eV": -0.18, "change_of_volume_Å3_per_solute_atom": 1.0}, "ground_state": {"method": "r²SCAN", "program": "dft", "energy_above_hull_meV_per_atom": 2, "magnetic_order": "none"}, "notes_on_the_results": {"notes": ["Its heat of solution on Si is −0.46 eV, counted from α-Ga (space group Cmce), so dissolving it gives off heat. That is for the growth of the host that favours the solute most, with a chemical potential, counted from the element at 0 K, of 0.00 eV for Si, in equilibrium with elemental Si. The heat would be 1.54 eV on Pd, in the growth that favours each. At saturation the heat on Si is −0.18 eV, with chemical potentials, counted from the elements at 0 K, of −0.29 eV for Ga and 0.00 eV for Si, in equilibrium with elemental Si, solid Pd₂Si from the Materials Project and solid PdGa from the Materials Project. With little or no cost even then, it may dissolve far beyond the dilute limit, or form a compound that isn't listed.", "With the Ga on Si, relaxing moves the nearest atoms: 6 Pd by 0.06 Å outwards on average; 2 Si by under 0.01 Å. The Ga ends 0.04 Å off the site, and as nearest neighbours has 6 Pd at 2.51 to 2.62 Å and 2 Si at 2.78 Å. By the cell's stress and the host's bulk modulus, each atom of Ga would swell the crystal by 1.0 Å³, or 7% of a mean atom's volume. This state has no moments, and no run started with one on the solute.", "On Pd the Ga would change the volume by +3.4 Å³, and has 6 Si at 2.50 to 2.71 Å and 4 Pd at 2.82 to 2.90 Å.", "No site between the atoms was calculated. Each cell was relaxed again after the Ga had been pushed 0.3 Å off its place, so that no symmetry could hold it. That gained no more than 0.02 eV. A lower form may still have been missed. Zero-point motion and the entropy of vibrations are left out."]}, "run_times": {"this_property": ["Choice of a supercell: 3 s on 16 vCPUs (AMD EPYC).", "r²SCAN single point (8 atoms, 1,536 k-points): 10 s on 16 vCPUs (AMD EPYC).", "r²SCAN single point, 6 runs: from 9 s (8 atoms, 1,536 k-points) to 3.0 min (64 atoms, 192 k-points) on 16 vCPUs (AMD EPYC), summing to 7.6 min.", "r²SCAN relaxation in a fixed cell, 6 runs (64 atoms, 16 k-points): from 30 s (4 steps) to 61 s (5 steps) on 16 vCPUs (AMD EPYC), summing to 4.1 min.", "Together these used 3.2 vCPU-hours.", "Its runs, timed or not, include those on the perfect crystal, but not any shared ones behind its elements' energies and its competing phases."]}}